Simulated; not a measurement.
{"what": "The passage of one Ir atom through monolayer GaSe with no defect.", "series": ["Metals through monolayer GaSe with no defect (the metal changes)", "Ir through openings in monolayer GaSe (the opening changes)", "Ir through sheets with no defect (the sheet changes)"], "method": "Plane-wave PAW DFT in our DFT code, with a smooth cutoff about 570 eV, Gaussian smearing of 0.01 eV, a dipole correction and a search for lower electronic states at each minimum and top. Structures, and every value that names no other method, are from r²SCAN+rVV10 on Γ alone, at its own lattice constant. The values of HSE06+rVV10, rev-vdW-DF2, RPBE are single points at those structures, and not their own minima or saddles. HSE06's rVV10 has our DFT code's own fitted damping. RPBE has no dispersion. Each value under energies includes the change that r²SCAN+rVV10 gave on a Γ-centred 3×3 k-mesh. The periodic cell is neutral, with one guest, and the sheet free-standing, with no substrate, metal film or field. Energies are static, with no zero-point or thermal terms, and with collinear spin and no spin–orbit coupling.", "search": "The learned potential PET-MAD-S 1.6 proposed the structures: it dropped the atom on up to ten spots of each face (or of one, where they're alike) and put it at 16 random places in the sheet, all within 2.8 Å of the cell's middle, and relaxed 3 ways through, of which 1 had its minima relaxed in DFT. The minima and tops given here were then relaxed in r²SCAN+rVV10, with every atom free and the cell fixed, the tops by a climbing elastic band. The atom was also dropped on any of the usual sites that those lacked, and straight over the potential's best landing, in r²SCAN+rVV10 itself. The path is the lowest over all those hops, which may be joined through copies by symmetry. Hops that looked far lower than the highest weren't climbed. No path was tried on which the atom stays behind in place of one of the sheet's, so a lower route may exist.", "lab_check": "The barriers are unchecked, as we found no measured one for a metal's passage through a known opening. Against related measurements, mostly on supported sheets or bulk crystals, r²SCAN+rVV10 missed two of our marks. Taking a top under the free atom's energy plus 0.3 eV as passable, it gave 4 of 5 reported outcomes (3 of them inferred with DFT's help), but not the only one that was blocked, Au at bilayer silica. For K on graphene it gave a binding 46% (0.46 eV) stronger, and a height just over 7% lower, than those on graphite, against marks of 25% and 7%. It met our marks on 6 bond lengths in graphene's holes (1.2% off on average; 4 are EXAFS fits of N-doped carbon powders) and on adatoms' sites and magnetism (5 of 6 right, but not Co's site).", "known_errors": "The search can miss a lower path or minimum. A second one, with other random starts and twice the effort, moved 5 of 58 random cases' barriers by over 0.1 eV: one down by 0.4 eV (53%), and four up by 8 to 14%. Another learned potential led DFT to a barrier over 0.1 eV lower in 2 of 27 (by 4 to 5%), and to such a deeper minimum in 1 of 28 (by 7% of its binding). Cells about twice as large moved 10 barriers by 0.05 eV on average (1.5% of their mean, but 45% of the smallest), and their binding energies by up to 7%, though the cases that depend most on the k-mesh weren't among them. In 4 cases VASP, on the same structures, differed by up to 0.02 eV in the barrier (at most 8%) and up to 0.13 eV in the binding energy (29% of that one).", "definitions": "A minimum counts if the guest has pulled none of the sheet's atoms from its place, or else only where no other was found. A landing is the lowest such one that an atom dropped from that side relaxed into, which can lie within the sheet, or at which the proposed paths stopped at over 2.9 Å from the middle on that side, if the way from there has the same top. A barrier is the path's top over that landing, so it leaves out the energy to get away again afterwards. The binding energy is the free atom's and the empty sheet's, less that of the deepest minimum that counts, which needn't lie on the path. A height is over the sheet's middle plane, as that lies about the atom. The solid metal is fcc Ir. An atom is out of its place if it has lost over half of its bonds or, except at a landing, if the guest has taken its site. Such exchanges weren't searched for, and can lie much deeper.", "doubts": ["Some of these results are doubtful; see the notes after them."], "empty_sheet": {"cell": "Ga32Se32", "unstrained_lattice_constant_A": 3.751, "faces_are_alike": true, "widest_straight_channel_radius_to_the_nuclei_A": 2.17, "cell_moment_muB": {"r²SCAN+rVV10": 0.0, "HSE06+rVV10": 0.0, "rev-vdW-DF2": 0.0, "RPBE": 0.0}, "highest_filled_and_lowest_empty_level_from_the_upper_vacuum_eV": {"r²SCAN+rVV10": [-6.15, -3.47], "HSE06+rVV10": [-6.45, -3.37]}}, "free_atom_moment_muB": {"r²SCAN+rVV10": 3.0, "HSE06+rVV10": 3.0, "rev-vdW-DF2": 3.0, "RPBE": 3.0}, "outcome": "A trap lies on the path, out of which the atom has to climb about 3.4 eV in r²SCAN+rVV10, more than the barrier from above. A negative barrier means that those single points put the top's structure under the landing's, so that they show no barrier at that structure. In r²SCAN+rVV10 the cell's moment is 3 μB at the upper landing and 1 at the top, so the barrier assumes that the spin changes freely on the way.", "energies": {"barrier_from_above_eV": {"r²SCAN+rVV10": -0.03, "HSE06+rVV10": -0.08, "rev-vdW-DF2": -0.24, "RPBE": -0.17}, "binding_energy_eV": {"r²SCAN+rVV10": 5.9, "HSE06+rVV10": 5.91, "rev-vdW-DF2": 5.93, "RPBE": 4.86}, "top_over_the_free_atom_eV": {"r²SCAN+rVV10": -1.6, "HSE06+rVV10": -1.56, "rev-vdW-DF2": -2.12, "RPBE": -1.27}, "top_over_the_deepest_minimum_eV": {"r²SCAN+rVV10": 4.3, "HSE06+rVV10": 4.35, "rev-vdW-DF2": 3.81, "RPBE": 3.58}, "deepest_minimum_over_the_solid_metal_eV": {"r²SCAN+rVV10": 1.68}, "top_over_the_solid_metal_eV": {"r²SCAN+rVV10": 5.99}}, "agreement": {"barrier_from_above": "The 4 functionals span 0.21 eV, and agree on the sign.", "binding_energy": "The 4 functionals span 1.07 eV (18% of r²SCAN+rVV10's value), and agree on the sign.", "top_over_the_free_atom": "The 4 functionals span 0.85 eV (53% of r²SCAN+rVV10's value), and agree on the sign."}, "landing_from_above": {"height_A": 4.0, "nearest_neighbours_A": {"Se": [2.58, 2.58, 2.59]}, "guest_hirshfeld_moment_muB": 2.02, "guest_bader_charge_e": -0.03, "largest_move_of_a_sheet_atom_A": 0.12, "cell_moment_muB": {"r²SCAN+rVV10": 3.0, "HSE06+rVV10": 3.0, "rev-vdW-DF2": 1.0, "RPBE": 1.0}, "highest_filled_and_lowest_empty_level_from_the_upper_vacuum_eV": {"r²SCAN+rVV10": [-4.64, -3.91], "HSE06+rVV10": [-4.58, -3.73]}}, "deepest_minimum": {"height_A": -0.0, "nearest_neighbours_A": {"Ga": [2.52, 2.52, 2.52, 2.52, 2.52, 2.52], "Se": [2.63, 2.63]}, "guest_hirshfeld_moment_muB": 0.32, "guest_bader_charge_e": -0.86, "largest_move_of_a_sheet_atom_A": 0.26, "cell_moment_muB": {"r²SCAN+rVV10": 1.0, "HSE06+rVV10": 1.0, "rev-vdW-DF2": 1.0, "RPBE": 1.0}, "highest_filled_and_lowest_empty_level_from_the_upper_vacuum_eV": {"r²SCAN+rVV10": [-4.99, -4.46], "HSE06+rVV10": [-5.18, -4.28]}}, "top_of_the_path": {"height_A": 3.87, "nearest_neighbours_A": {"Se": [2.42, 2.42, 2.7]}, "guest_hirshfeld_moment_muB": 0.85, "guest_bader_charge_e": -0.05, "largest_move_of_a_sheet_atom_A": 0.26, "cell_moment_muB": {"r²SCAN+rVV10": 1.0, "HSE06+rVV10": 1.0, "rev-vdW-DF2": 1.0, "RPBE": 1.0}, "highest_filled_and_lowest_empty_level_from_the_upper_vacuum_eV": {"r²SCAN+rVV10": [-4.56, -4.02], "HSE06+rVV10": [-4.72, -3.81]}, "energy_of_bending_the_sheet_alone_eV": 0.39}, "path": {"about": "From above to below, in r²SCAN+rVV10, without the finer mesh. Energies count from the landing from above, and the images' include the smearing's entropy.", "steps": [{"minimum_eV": 0.0, "height_A": 4.0, "nearest_neighbours_A": {"Se": [2.58, 2.58, 2.59]}}, {"hop": "climbed", "top_eV": 0.1, "images_height_A": [4.0, 3.87, 3.2, 2.4, 2.37], "images_eV": [0.0, 0.1, -1.23, -2.2, -2.59], "images_cell_moment_muB": [3.0, 1.0, 1.0, 1.0, 1.0]}, {"minimum_eV": -2.59, "height_A": 2.37, "nearest_neighbours_A": {"Se": [2.29, 2.6, 2.61], "Ga": [2.37, 2.37]}}, {"hop": "climbed", "top_eV": -1.95, "images_height_A": [2.37, 2.26, 2.27, 1.46, 1.1, 1.2], "images_eV": [-2.59, -2.38, -2.5, -1.95, -2.41, -2.51], "images_cell_moment_muB": [1.0, 1.0, 1.0, 1.0, 1.0, 1.0], "its_dips_relaxed": [{"minimum_eV": -2.59, "height_A": 2.37, "nearest_neighbours_A": {"Se": [2.29, 2.6, 2.61], "Ga": [2.37, 2.37]}}]}, {"minimum_eV": -2.51, "height_A": 1.2, "nearest_neighbours_A": {"Ga": [2.37, 2.42, 2.44, 2.44], "Se": [2.66, 2.67, 2.68]}}, {"hop": "climbed", "top_eV": -2.37, "images_height_A": [1.2, 1.12, 0.89, 0.41, 0.15, -0.01], "images_eV": [-2.51, -2.48, -2.37, -2.82, -3.25, -3.23], "images_cell_moment_muB": [1.0, 1.0, 1.0, 1.0, 1.0, 1.0]}, {"minimum_eV": -3.23, "height_A": -0.01, "nearest_neighbours_A": {"Ga": [2.45, 2.45, 2.47, 2.47, 2.47, 2.48]}}, {"hop": "a copy of another by symmetry", "top_eV": -2.37, "images_height_A": [0.01, -0.15, -0.41, -0.89, -1.12, -1.2], "images_eV": [-3.23, -3.25, -2.82, -2.37, -2.48, -2.51], "images_cell_moment_muB": [1.0, 1.0, 1.0, 1.0, 1.0, 1.0]}, {"minimum_eV": -2.51, "height_A": -1.2, "nearest_neighbours_A": {"Ga": [2.37, 2.42, 2.44, 2.44], "Se": [2.66, 2.67, 2.68]}}, {"hop": "a copy of another by symmetry", "top_eV": -1.95, "images_height_A": [-1.2, -1.1, -1.46, -2.27, -2.26, -2.37], "images_eV": [-2.51, -2.41, -1.95, -2.5, -2.38, -2.59], "images_cell_moment_muB": [1.0, 1.0, 1.0, 1.0, 1.0, 1.0], "its_dips_relaxed": [{"minimum_eV": -2.59, "height_A": -2.37, "nearest_neighbours_A": {"Se": [2.29, 2.6, 2.61], "Ga": [2.37, 2.37]}}]}, {"minimum_eV": -2.59, "height_A": -2.37, "nearest_neighbours_A": {"Se": [2.29, 2.6, 2.61], "Ga": [2.37, 2.37]}}, {"hop": "a copy of another by symmetry", "top_eV": 0.1, "images_height_A": [-2.37, -2.4, -3.2, -3.87, -4.0], "images_eV": [-2.59, -2.2, -1.23, 0.1, 0.0], "images_cell_moment_muB": [1.0, 1.0, 1.0, 1.0, 3.0]}, {"minimum_eV": 0.0, "height_A": -4.0, "nearest_neighbours_A": {"Se": [2.58, 2.58, 2.59]}}]}, "structures": {"about": "Cartesian positions in Å, from r²SCAN+rVV10, of the guest and of 24 of the sheet's atoms about its way.", "cell": [[15.003, 0.0, 0.0], [-7.501, 12.993, 0.0], [0.0, 0.0, 19.0]], "empty": ["Ga 0.00 2.17 1.22", "Ga 0.00 2.17 -1.22", "Se 1.88 1.08 2.37", "Se 1.88 1.08 -2.37", "Se 0.00 4.33 2.37", "Se 0.00 4.33 -2.37", "Ga 1.88 -1.08 1.22", "Ga 1.88 -1.08 -1.22", "Se 3.75 -2.17 2.37", "Se 3.75 -2.17 -2.37", "Ga 3.75 2.17 1.22", "Ga 3.75 2.17 -1.22", "Se -3.75 -2.17 2.37", "Se -3.75 -2.17 -2.37", "Ga -3.75 2.17 1.22", "Ga -3.75 2.17 -1.22", "Se -1.88 1.08 2.37", "Se -1.88 1.08 -2.37", "Ga 0.00 -4.33 1.22", "Ga 0.00 -4.33 -1.22", "Ga -1.88 -1.08 1.22", "Ga -1.88 -1.08 -1.22", "Se 0.00 -2.17 2.37", "Se 0.00 -2.17 -2.37"], "landing_from_above": ["Ir 0.00 0.00 3.99", "Ga 0.00 2.19 1.16", "Ga 0.00 2.18 -1.27", "Se 1.77 1.02 2.41", "Se 1.89 1.09 -2.40", "Se 0.00 4.32 2.37", "Se 0.00 4.35 -2.40", "Ga 1.89 -1.09 1.16", "Ga 1.89 -1.09 -1.27", "Se 3.75 -2.16 2.37", "Se 3.77 -2.18 -2.40", "Ga 3.75 2.17 1.25", "Ga 3.75 2.16 -1.20", "Se -3.75 -2.16 2.37", "Se -3.77 -2.18 -2.40", "Ga -3.75 2.17 1.25", "Ga -3.75 2.16 -1.20", "Se -1.78 1.02 2.41", "Se -1.89 1.09 -2.40", "Ga 0.00 -4.33 1.25", "Ga 0.00 -4.33 -1.20", "Ga -1.89 -1.09 1.16", "Ga -1.89 -1.09 -1.27", "Se 0.00 -2.05 2.41", "Se 0.00 -2.18 -2.40"], "deepest_minimum": ["Ir 1.88 1.08 0.00", "Ga 0.00 2.17 1.28", "Ga 0.00 2.17 -1.28", "Se 1.87 1.08 2.63", "Se 1.87 1.08 -2.63", "Se 0.00 4.34 2.39", "Se 0.00 4.34 -2.39", "Ga 1.87 -1.08 1.28", "Ga 1.88 -1.08 -1.28", "Se 3.76 -2.17 2.39", "Se 3.76 -2.17 -2.39", "Ga 3.75 2.16 1.28", "Ga 3.75 2.17 -1.29", "Se -3.75 -2.16 2.37", "Se -3.75 -2.16 -2.37", "Ga -3.75 2.17 1.22", "Ga -3.75 2.17 -1.21", "Se -1.89 1.08 2.39", "Se -1.89 1.08 -2.39", "Ga 0.00 -4.33 1.21", "Ga 0.00 -4.33 -1.22", "Ga -1.86 -1.08 1.21", "Ga -1.86 -1.07 -1.21", "Se -0.01 -2.17 2.39", "Se -0.01 -2.17 -2.39"], "top_of_the_path": ["Ir 0.36 -0.21 3.81", "Ga -0.05 2.19 1.14", "Ga -0.05 2.18 -1.29", "Se 1.78 1.02 2.27", "Se 1.87 1.11 -2.40", "Se -0.01 4.32 2.36", "Se -0.01 4.37 -2.41", "Ga 1.94 -1.12 1.07", "Ga 1.90 -1.10 -1.35", "Se 3.73 -2.15 2.37", "Se 3.79 -2.19 -2.46", "Ga 3.80 2.18 1.27", "Ga 3.73 2.16 -1.18", "Se -3.75 -2.15 2.36", "Se -3.78 -2.18 -2.41", "Ga -3.66 2.11 1.30", "Ga -3.78 2.18 -1.17", "Se -1.68 0.97 2.50", "Se -1.93 1.11 -2.45", "Ga 0.01 -4.38 1.27", "Ga 0.00 -4.31 -1.18", "Ga -1.93 -1.05 1.14", "Ga -1.92 -1.04 -1.29", "Se 0.01 -2.05 2.27", "Se -0.03 -2.18 -2.40"]}, "notes_on_the_results": {"doubts": ["The finer k-mesh moved r²SCAN+rVV10's barrier from 0.10 to -0.03 eV, so it probably depends on the cell's size too."]}, "run_times": ["relaxation with r²SCAN+rVV10 in our DFT code (4 atoms): 10 s on 8 vCPUs (AMD EPYC).", "starting structures, relaxed by the learned potential PET-MAD-S 1.6 (64 atoms): 26 s on 4 vCPUs (AMD EPYC).", "r²SCAN+rVV10 relaxations in our DFT code, with searches for lower electronic states, 15 runs (64 to 65 atoms): 45 to 1,103 s each on 16 vCPUs (AMD EPYC, Intel Xeon).", "a search for resting places and paths, by the learned potential PET-MAD-S 1.6 (65 atoms): 729 s on 8 vCPUs (AMD EPYC).", "r²SCAN+rVV10 climbing elastic band in our DFT code, with a search for lower electronic states at its top, 4 runs (65 atoms): 853 to 1,865 s each on 16 vCPUs (AMD EPYC).", "single points in our DFT code, with searches for lower electronic states, by r²SCAN+rVV10, rev-vdW-DF2, RPBE, 5 runs (1 to 65 atoms): 139 to 1,005 s each on 16 vCPUs (AMD EPYC).", "HSE06+rVV10 single point in our DFT code, started from r²SCAN+rVV10's, with searches for lower electronic states, 5 runs (1 to 65 atoms): 28 to 41 s each on one H200.", "single points in our DFT code, with searches for lower electronic states, by r²SCAN+rVV10 (64 atoms): 42 s on 16 vCPUs (AMD EPYC).", "r²SCAN+rVV10 relaxation of the solid metal in our DFT code (1 atoms): 9 s on 8 vCPUs (AMD EPYC)."]}